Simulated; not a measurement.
{"formula": "C16H6Cu2N16", "space_group": "P2_1/c", "property": "electric field gradients and quadrupole couplings", "method": {"name": "r²SCAN+rVV10", "program": "dft", "known_error": "In our tests on 74 crystals, none a known magnet or with a U, 83 quadrupole couplings lay typically 10% from the measured ones, but small ones can be far off, and in four salts with nearly degenerate d orbitals Fe's Mössbauer splittings were mostly 1.6 to 3 times too large."}, "notes": ["The gradients are for atoms at rest. Vzz is the tensor's principal value of largest size. A coupling is the size of eQVzz/h, for the isotope's tabulated quadrupole moment Q (Stone, IAEA, INDC(NDS)-0833, 2021). A site's number counts its element's sites in the structure's order.", "The gradients are those of the magnetic state, whose order, uneven filling of the orbitals or slight distortion can give a site a gradient or an asymmetry that the structure's symmetry forbids. Where it makes a site's atoms differ, the largest is given. An NQR line leaves out the hyperfine field of that order, which would split it.", "Our tests had no ²H, and no ¹⁴N in a molecule. Where water or a CH₃, NH₃ or NH₄ group turns, a measured coupling is an average, and can be far smaller.", "The remaining notes are on the crystal's structure and ground state.", "Without a U, the gap in r²SCAN+rVV10 of a compound with moments on an open d shell can be several times too narrow.", "r²SCAN+rVV10 can choose the wrong magnetic order, or give one to a crystal that really has none."], "caution": "Some of these results are doubtful; see the notes after them.", "structure": {"cell": {"a": 7.542, "b": 10.922, "c": 12.169, "beta": 112.35}, "sites": [["Cu", "4e", 0.1877, 0.0258, 0.2417], ["C", "4e", 0.0547, 0.5549, 0.5015], ["C", "4e", 0.1259, 0.7076, 0.3983], ["C", "4e", 0.1321, 0.0417, 0.6529], ["C", "4e", 0.2533, 0.7445, 0.0048], ["C", "4e", 0.2756, 0.695, 0.6091], ["C", "4e", 0.277, 0.2495, 0.9015], ["C", "4e", 0.4243, 0.1402, 0.0748], ["C", "4e", 0.42, 0.0505, 0.63], ["N", "4e", 0.023, 0.6084, 0.3978], ["N", "4e", 0.0189, 0.0412, 0.6966], ["N", "4e", 0.177, 0.5921, 0.6068], ["N", "4e", 0.2572, 0.1823, 0.3234], ["N", "4e", 0.2383, 0.0427, 0.5911], ["N", "4e", 0.2804, 0.1684, 0.9779], ["N", "4e", 0.4148, 0.5614, 0.8488], ["N", "4e", 0.4594, 0.6056, 0.3358], ["H", "4e", 0.1031, 0.7507, 0.8135], ["H", "4e", 0.3332, 0.6624, 0.0046], ["H", "4e", 0.3716, 0.7281, 0.6953]], "relaxed_in": "r²SCAN+rVV10", "starting_structure": "a measured one from the Crystallography Open Database"}, "values": {"sites": {"Cu": {"Vzz_1e21_V_per_m2": -17.3, "asymmetry": 0.51, "Vzz_axis": "towards a neighbouring N", "isotope": "63Cu", "quadrupole_coupling_size_MHz": 91.8, "highest_NQR_line_MHz": 47.9}, "C1": {"Vzz_1e21_V_per_m2": 2.33, "asymmetry": 0.72}, "C2": {"Vzz_1e21_V_per_m2": 4.33, "asymmetry": 0.71}, "C3": {"Vzz_1e21_V_per_m2": -2.56, "asymmetry": 0.1}, "C4": {"Vzz_1e21_V_per_m2": 3.27, "asymmetry": 0.24}, "C5": {"Vzz_1e21_V_per_m2": 4.11, "asymmetry": 0.83}, "C6": {"Vzz_1e21_V_per_m2": -2.83, "asymmetry": 0.11}, "C7": {"Vzz_1e21_V_per_m2": -2.41, "asymmetry": 0.12}, "C8": {"Vzz_1e21_V_per_m2": -3.08, "asymmetry": 0.29}, "N1": {"Vzz_1e21_V_per_m2": -5.75, "asymmetry": 0.06, "isotope": "14N", "quadrupole_coupling_size_MHz": 2.84, "highest_NQR_line_MHz": 2.18}, "N2": {"Vzz_1e21_V_per_m2": -2.85, "asymmetry": 0.35, "isotope": "14N", "quadrupole_coupling_size_MHz": 1.41, "highest_NQR_line_MHz": 1.18}, "N3": {"Vzz_1e21_V_per_m2": -5.82, "asymmetry": 0.08, "isotope": "14N", "quadrupole_coupling_size_MHz": 2.88, "highest_NQR_line_MHz": 2.21}, "N4": {"Vzz_1e21_V_per_m2": 1.93, "asymmetry": 0.83, "isotope": "14N", "quadrupole_coupling_size_MHz": 0.952, "highest_NQR_line_MHz": 0.912}, "N5": {"Vzz_1e21_V_per_m2": 7.73, "asymmetry": 0.22, "isotope": "14N", "quadrupole_coupling_size_MHz": 3.82, "highest_NQR_line_MHz": 3.07}, "N6": {"Vzz_1e21_V_per_m2": 7.94, "asymmetry": 0.35, "isotope": "14N", "quadrupole_coupling_size_MHz": 3.93, "highest_NQR_line_MHz": 3.29}, "N7": {"Vzz_1e21_V_per_m2": -2.15, "asymmetry": 0.49, "isotope": "14N", "quadrupole_coupling_size_MHz": 1.06, "highest_NQR_line_MHz": 0.93}, "N8": {"Vzz_1e21_V_per_m2": -4.78, "asymmetry": 0.4, "isotope": "14N", "quadrupole_coupling_size_MHz": 2.36, "highest_NQR_line_MHz": 2.01}, "H1": {"Vzz_1e21_V_per_m2": 2.82, "asymmetry": 0.06, "isotope": "2H", "quadrupole_coupling_size_MHz": 0.195, "highest_NQR_line_MHz": 0.149}, "H2": {"Vzz_1e21_V_per_m2": 2.83, "asymmetry": 0.04, "isotope": "2H", "quadrupole_coupling_size_MHz": 0.196, "highest_NQR_line_MHz": 0.149}, "H3": {"Vzz_1e21_V_per_m2": 2.64, "asymmetry": 0.05, "isotope": "2H", "quadrupole_coupling_size_MHz": 0.182, "highest_NQR_line_MHz": 0.139}}}, "ground_state": {"method": "r²SCAN+rVV10", "program": "dft", "energy_above_hull_meV_per_atom": 338, "magnetic_order": "antiferromagnetic"}, "notes_on_the_results": {"notes": ["By Löwdin's projections, Cu's d orbitals hold 9.28 electrons, and dxy + dx²−y² − (dxz + dyz)/2 − dz² is −0.56, with z along the axis of Vzz. These counts move charge from anions to cations, so they compare only between sites with like neighbours, and to about 0.03 electron. A positive imbalance makes Vzz more positive, but uneven p orbitals, which aren't counted, often outweigh it.", "Where the asymmetry is near 1, Vzz's sign and axis say little.", "The remaining notes are on the crystal's structure and ground state.", "The crystal's relaxation moved far from the starting structure."]}, "run_times": {"this_property": ["r²SCAN+rVV10 single point with electric field gradients (80 atoms, 54 k-points, spin-polarised): 5.0 min on 16 vCPUs (AMD EPYC).", "r²SCAN+rVV10 single point (80 atoms, 54 k-points, spin-polarised): 5.9 min on 16 vCPUs (AMD EPYC).", "Together these used 2.9 vCPU-hours."]}}